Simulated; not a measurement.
{"formula": "Cu12Au3Ga", "space_group": "P4/mmm", "property": "Bader charges", "method": {"name": "r²SCAN, with Bader's analysis of the density", "program": "our DFT code", "known_error": "In our tests on over 100 crystals, our DFT code's and VASP's mean charges of an element differed by 0.01 e in the median, and by about 0.3 e at most, in perchlorates, where our DFT code's match a calculation with all the electrons."}, "notes": ["Sites are numbered by element in the order of the structure's list, and are given only where an element's atoms differ by 0.05 e or more.", "A Bader charge is not an oxidation state: in a salt it's usually smaller, and in an alloy it also counts how the atoms share the space.", "Our own script averages the atoms' charges, and gives any maximum of the density on a bond between two like atoms of a non-metal or metalloid to those atoms.", "Electrons between the atoms, as in an electride, count as an atom's unless the density has a maximum there.", "The values leave out spin–orbit coupling."], "values": {"mean_charges_e": {"Cu": 0.13, "Au": -0.59, "Ga": 0.26}, "charges_of_unlike_sites_e": {"Cu1": 0.2, "Cu2": -0.07, "Cu3": 0.2, "Cu4": 0.19, "Cu5": 0.05}, "mean_basin_volumes_Å3": {"Cu": 11.5, "Au": 18.1, "Ga": 12.8}}, "structure": {"cell": {"a": 3.72, "c": 14.823}, "sites": [["Cu", "1a", 0, 0, 0], ["Cu", "1b", 0, 0, 0.5], ["Cu", "2g", 0, 0, 0.2548], ["Cu", "4i", 0, 0.5, 0.1267], ["Cu", "4i", 0, 0.5, 0.3812], ["Au", "1c", 0.5, 0.5, 0], ["Au", "2h", 0.5, 0.5, 0.2526], ["Ga", "1d", 0.5, 0.5, 0.5]], "relaxed_in": "r²SCAN", "starting_structure": "a calculated one from the Alexandria database"}, "ground_state": {"method": "r²SCAN", "program": "our DFT code", "energy_above_hull_meV_per_atom": 6, "magnetic_order": "none"}, "run_times": {"this_property": ["Our DFT code, r²SCAN single point with Bader charges (16 atoms, 972 k-points): 27 s on 16 vCPUs (AMD EPYC)."]}}